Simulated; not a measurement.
{"film": "amorphous In–Ga–Zn oxide (In:Ga:Zn = 2:1:3)", "defect": "one H in an oxygen vacancy", "series": "Single H atoms in oxygen vacancies in amorphous In–Ga–Zn oxide (In:Ga:Zn = 2:1:3), from site to site", "method": "Plane-wave PAW DFT in our DFT code, at the one k-point (¼, ¼, ¼) and at the film's own fixed lattice. r²SCAN found the structures, with the middle of a smooth cutoff at 330 eV in the searches and then at 540 eV. HSE06, DD-PBE0 and HISS are single points at those structures, at 510 eV. DD-PBE0 has 1/ε∞ = 0.26 of exact exchange, by the film's calculated ε∞, and HISS is a double range-separated hybrid. An even number of electrons was relaxed without spin, and then tested for a lower magnetic state in r²SCAN, but in the hybrids only at saddles with a narrow gap. \"HSE06, relaxed\" is no single point, but has each structure converged again in HSE06. At each charge DFT relaxed starting structures about the site, and for a full shell that stayed there a learned potential proposed more. The lowest form at the site was taken, which needn't be the lowest in the cell. Where hops were searched, it then settled, step by step, into any lower minimum that it reaches with its electrons kept, either over less than 0.2 eV or, if that minimum is no hop away, by a way no higher than its lowest hop. Values are for the settled form unless they say otherwise. Only forms with the H on metal were searched, and a hydroxyl beside trapped electrons may lie lower. Further electrons count as the defect's if a metal within 4.2 Å of the H has a good share of them, so their trap may be a new bond beside it. Some starts at −1 moved metals or an O by 1 to 3 Å to make room for one, and how fast such a form arises is unknown. The learned potential followed up only the first round of those starts, and only where that gave a new or lower form. A formation energy has the Fermi level at the conduction edge, counts O from ½O₂ and H from ½H₂ at rest, and has Kumagai and Oba's correction for a charge's images. A level (q/q′) is the Fermi level at which those charges tie. Levels are counted from the same method's conduction edge in the perfect cell, with its atoms at rest, so a negative one is in the gap and a positive one in the band. That edge is at Γ, from a 2×2×2 mesh. Electrons that spread over more than a quarter of the atoms are the band's, and give no value. Atoms' shares and charges, lengths and harmonic wavenumbers are r²SCAN's. A free energy adds the ideal gas and three modes for each atom that comes or goes, and no other change in the film's vibrations or edges. To see whether the glass itself had relaxed, each full shell's form was undone, with any missing O put back in the best of up to 25 holes. A form one hop away wasn't, and may include such a gain. It's the end of one of the lowest few hops, and others may end lower. In, Ga and Zn count as bonded to O within 2.65, 2.35 and 2.5 Å, and to H within 2.45, 2.2 and 2.25. A bond to O is broken or made if it passes that by 0.15 Å on both sides. Coordinates are in Å from the O, the vacant site, the H or the middle of two H.", "film's_making": "The film is modelled by 7 cubic, periodic and stoichiometric cells of 162 atoms, with no surface and no hydrogen of their own. A learned potential cooled each from a melt, at 10 K/ps from 1,900 to 700 K, at no pressure. 3 more of this film's cells were dropped for beginning to crystallise. r²SCAN relaxed the cells to zero pressure, though a cube keeps a shear stress of about 1 GPa, and aged them: it put a vacancy (neutral, and +2) or a proton at each O, or a hydride beside each metal atom, relaxed, undid that and relaxed again, and kept any form that was over 0.04 eV lower with no O–O or metal–metal bond. A wider search can still find lower ones. A sputtered or ALD film isn't made so, and its structure may differ.", "known_errors": "At 34 sites r²SCAN's search was repeated with twice the effort and another seed. Of their 60 forms, 49 kept their energy within 0.05 eV. Seven came out lower, by up to 0.4 eV (about 30% of r²SCAN's gap), and four higher, by up to 0.75. Forms in five compositions were relaxed again in cells eight times as large, in r²SCAN at the lower cutoff and with no new search. Some bare vacancies then gave their electrons to the band, and fell by 0.4 to 1.5 eV (30% of r²SCAN's gap or more), so the small cell can hold forms that a film wouldn't. They were all three neutral ones whose filled level lay within 0.3 eV of the conduction edge, three of 13 from there to 0.7, and seven of nine at +1 within 0.6, but none of 13 deeper forms. With electrons kept at the defect, 39 levels moved by 0.05 eV (root mean square; 4% of that gap), and 81 formation energies by 0.06, but 20 others, in which more than five atoms move over 0.5 Å, by 0.18 (15%). At the same structures, 16 r²SCAN levels differed in VASP by 0.04 eV, and 40 formation energies by 0.07 (root mean squares; 3 and 5% of the gap). From each method's conduction edge, 29 levels lay on average 0.57 eV higher in r²SCAN than in the RPA with G₀W₀'s edge, and 0.40 higher in HSE06 (19 and 14% of G₀W₀'s gap). DD-PBE0's and HISS's differed from the RPA's by 2 and 5% of it (root mean squares), though their gaps are 17% wider. Those tests were made before starts that rearrange the film were added at −1. With about twice the starts, that form's energy then stayed within 0.05 eV at 11 of 16 sites, fell at two, by up to 0.7 eV (about half of r²SCAN's gap), and rose at three, by up to 0.5. In cells eight times as large, 20 forms with two electrons trapped beside one H were relaxed again too. Five of the nine whose filled level lay over r²SCAN's conduction edge or within 0.3 eV of it gave them to the band, but none of 11 deeper ones. With their electrons kept, their levels moved by 0.05 eV (root mean square; 3% of r²SCAN's gap). ", "lab_check": "We found no measured thermodynamic level or formation energy of this defect in an amorphous film, so those and their trends with composition are unchecked. In crystalline ZnO, r²SCAN makes H on an O site a shallow donor, as is observed. Five of hydrogen's harmonic wavenumbers in crystalline ZnO and In₂O₃ were 5.3% from measured ones in r²SCAN (root mean square, with the stretches' anharmonicity taken out), which just misses our bar of 5%. This defect's two were 8% low and 5% high. HSE06's gap of amorphous InGaZnO₄ is 21% under measured ones, and DD-PBE0's and HISS's are 8 to 9% over.", "cell": {"atoms": "In24 Ga12 Zn36 O90", "side_Å": 12.63, "film's_density_g/cm³": 6.06}, "site": "cell 2, site 126 (In2Zn2), an O that was chosen at random, apart from its cell's others", "that_O_in_the_perfect_film": {"its_metals_(and_how_many_O_each_has)": "Zn at 1.96 Å (4 O), In at 2.01 Å (5 O), Zn at 2.05 Å (4 O), In at 2.18 Å (6 O)", "Bader_charge_e": -1.29, "electron's_potential_energy_over_the_mean_at_O_eV": 0.1, "atoms_within_3.5_Å_xyz": "O 0.00 0.00 0.00; Zn -1.07 -0.77 1.46; In 1.05 -1.30 -1.12; Zn 1.33 0.73 1.38; In -0.97 1.91 -0.37; O -2.07 0.94 1.29; O 0.56 -0.61 2.64; O 0.26 2.33 1.78; O 0.35 2.22 -1.99; O 2.90 0.74 0.31; O -1.99 1.02 -2.09; O -0.10 -0.67 -2.99; O 2.47 -2.03 0.57; O -1.72 -2.56 1.50"}, "cell's_gap_eV": {"r²SCAN": 1.14, "HSE06": 2.24, "DD-PBE0": 3.03, "HISS": 3.15, "HSE06, relaxed": 2.3}, "calculated_static_permittivity_in_the_correction": 14.4, "charges": [{"charge": "+1", "starting_structures": "27", "hydrogen_is": "H on metal", "hydrogen": [{"nearest_O_Å": 2.541, "its_metals": "Zn at 1.74 Å (3 O), In at 1.79 Å (4 O)", "Bader_charge_e": -0.42}], "from_the_chosen_site_Å": 0.67, "film's_change": {"furthest_move": "O by 0.72 Å", "move_over_0.5_Å": "3 O and 1 In", "bonds_broken": "1 In–O and 1 Zn–O", "bonds_made": "2 In–O and 1 Zn–O"}, "atoms_within_3.5_Å_xyz": "H 0.00 0.00 0.00; Zn -0.64 -0.23 1.60; In 1.56 -0.64 -0.58; O -1.61 1.45 1.33; In -0.62 2.75 -0.16; O 0.09 -0.01 -2.85; O 0.95 0.03 2.74; O -1.41 -1.95 1.76; O 1.01 -2.69 -0.93; Zn 1.89 1.52 1.81; O 2.89 0.98 0.25; O 0.91 2.51 -1.57; O -2.08 -2.20 -0.80; Zn -0.38 -3.16 0.51; In -1.48 -1.29 -2.57; O -1.64 2.28 -1.92; O 2.89 -1.64 0.87", "H's_wavenumbers_cm⁻¹": [1673, 937, 518], "formation_energy_eV": {"r²SCAN": 2.38, "HSE06": 2.34, "DD-PBE0": 2.69, "HISS": 2.88, "HSE06, relaxed": 2.37}, "of_which_the_images'_correction_in_r²SCAN_eV": 0.07, "a_lower_form_one_hop_away": {"hop": "from H on metal to a hydroxyl", "barrier_in_r²SCAN_eV": 1.05, "formation_energy_eV": {"r²SCAN": 1.95, "HSE06": 1.82, "DD-PBE0": 2.18, "HISS": 2.54, "HSE06, relaxed": 1.85}}, "to_add_for_a_free_energy_eV": {"for its O, against 0.2 bar of O₂": {"100 °C": -0.4}, "for its H, against 0.05 bar of H₂": {"100 °C": 0.31}, "note": "Those two gases can't be in equilibrium together. In H₂, water sets a far lower potential for O, which wasn't calculated."}}, {"charge": "0", "starting_structures": "5, of which 3 gave electrons to the conduction band and 1 trapped their charge elsewhere in the film", "hydrogen_is": "H on metal", "hydrogen": [{"nearest_O_Å": 2.619, "its_metals": "Zn at 1.66 Å (2 O), In at 1.79 Å (5 O)", "Bader_charge_e": -0.42}], "trapped_electrons": {"of_the_highest_filled_level": "In with 4 O has 22% (and gains 0.42 e), Zn with 2 O has 12% (and gains 0.27 e), Zn with 4 O has 7% (and gains 0.10 e)", "closest_of_those_metals": "In–Zn at 3.28 Å, against 3.43 in the perfect film"}, "from_the_chosen_site_Å": 1.02, "film's_change": {"furthest_move": "O by 2.66 Å", "move_over_0.5_Å": "6 O and 1 Zn", "bonds_broken": "1 In–O, 1 Ga–O and 3 Zn–O", "bonds_made": "3 In–O, 1 Ga–O and 3 Zn–O"}, "trapped_electrons'_Kohn–Sham_level_eV": {"r²SCAN": -0.53, "HSE06": -1.14, "DD-PBE0": -1.88, "HISS": -1.75}, "formation_energy_eV": {"r²SCAN": 6.04, "HSE06": 6.0, "DD-PBE0": 6.04, "HISS": 6.6}}, {"charge": "−1", "starting_structures": "73, of which 54 gave electrons to the conduction band, 2 trapped their charge elsewhere in the film and 2 went to another place or bonding", "hydrogen_is": "H on metal", "hydrogen": [{"nearest_O_Å": 2.517, "its_metals": "In at 1.79 Å (4 O), Zn at 1.84 Å (3 O)", "Bader_charge_e": -0.45}], "trapped_electrons": {"of_the_highest_filled_level": "In with 3 O has 23% (and gains 0.83 e), Zn with 3 O has 14% (and gains 0.29 e)", "closest_of_those_metals": "In–Zn at 2.61 Å, against 3.38 in the perfect film"}, "from_the_chosen_site_Å": 1.77, "film's_change": {"furthest_move": "O by 0.71 Å", "move_over_0.5_Å": "1 O", "bonds_broken": "1 In–O and 1 Zn–O", "bonds_made": "2 Zn–O"}, "atoms_within_3.5_Å_xyz": "H 0.00 0.00 0.00; In -1.68 0.48 -0.39; Zn 0.59 -0.75 1.57; Ga 1.00 1.68 -1.55; O 2.25 -0.91 0.66; O -0.35 0.66 2.40; O -0.59 1.07 -2.20; O 0.83 2.79 -0.11; O -2.56 -0.75 1.31; In 0.27 -2.98 -0.43; O 2.68 0.87 -1.10; Zn -1.56 -2.49 1.36; O -2.65 -0.63 -1.88; Zn 3.05 0.85 1.17; O -2.30 2.48 -0.07; Ga 2.93 -1.08 -1.35", "H's_wavenumbers_cm⁻¹": [1635, 907, 514], "trapped_electrons'_Kohn–Sham_level_eV": {"r²SCAN": -0.22, "HSE06": -0.84, "DD-PBE0": -1.57, "HISS": -1.37, "HSE06, relaxed": -0.91}, "formation_energy_eV": {"r²SCAN": 4.63, "HSE06": 4.12, "DD-PBE0": 3.8, "HISS": 4.06, "HSE06, relaxed": 4.09}, "of_which_the_images'_correction_in_r²SCAN_eV": 0.08, "to_add_for_a_free_energy_eV": {"for its O, against 0.2 bar of O₂": {"100 °C": -0.4}, "for its H, against 0.05 bar of H₂": {"100 °C": 0.3}, "note": "Those two gases can't be in equilibrium together. In H₂, water sets a far lower potential for O, which wasn't calculated."}}], "level_(+1/−1)_from_the_conduction_edge_eV": {"r²SCAN": 1.12, "HSE06": 0.89, "DD-PBE0": 0.55, "HISS": 0.59, "HSE06, relaxed": 0.86}, "that_level_with_the_lower_forms_one_hop_away_eV": {"r²SCAN": 1.34, "HSE06": 1.15, "DD-PBE0": 0.81, "HISS": 0.76, "HSE06, relaxed": 1.12}, "stable_charge_at_the_conduction_edge,_before_any_hop": {"r²SCAN": "+1", "HSE06": "+1", "DD-PBE0": "+1", "HISS": "+1", "HSE06, relaxed": "+1"}, "those_methods_agree_on_it": true, "formation_energy_of_this_site's_vacancy_with_no_H,_before_any_settling_elsewhere,_by_charge_eV": {"+2": {"r²SCAN": 2.95, "HSE06": 3.09, "DD-PBE0": 3.8, "HISS": 4.07, "HSE06, relaxed": 3.14}, "0": {"r²SCAN": 2.82, "HSE06": 2.54, "DD-PBE0": 2.57, "HISS": 2.91, "HSE06, relaxed": 2.53}}, "energy_of_filling_it_from_H₂,_for_each_H,_with_electrons_at_the_conduction_edge_eV": {"from charge 0 to +1": {"r²SCAN": -0.44, "HSE06": -0.2, "DD-PBE0": 0.12, "HISS": -0.03, "HSE06, relaxed": -0.16}, "from charge +2 to +1": {"r²SCAN": -0.57, "HSE06": -0.75, "DD-PBE0": -1.11, "HISS": -1.2, "HSE06, relaxed": -0.77}}, "notes": ["At charge 0, in r²SCAN, the highest filled level lies over the conduction edge or within 0.6 eV of it, so in a larger cell the band may take its electrons.", "At charge 0, relaxing in HSE06 led to another structure, with a move of 1.2 Å, so that has no value.", "At charge 0, the form given is a separate and much higher structure, and not the lowest charge's form with one electron fewer, so no level is taken from it.", "At charge −1, in r²SCAN, the highest filled level lies over the conduction edge or within 0.3 eV of it, so in a larger cell the band may take its electrons."], "note_on_the_runs": "A run of rough relaxations has up to four, with the time of all and the steps of the longest.", "run_times": ["rough r²SCAN relaxations of a search, in our DFT code, 19 runs (162 atoms): 32 to 587 s each on 8 vCPUs (AMD EPYC).", "relaxations with a learned potential, and not DFT, 2 runs (162 atoms): 8 s each on one shared H100.", "rough r²SCAN relaxations of a search, in our DFT code, 30 runs (162 atoms): 89 to 2,276 s each on 4 vCPUs (AMD EPYC, Intel Xeon).", "r²SCAN relaxation and single point, in our DFT code, 4 runs (162 atoms): 144 to 396 s each on 8 vCPUs (AMD EPYC).", "single points in HSE06, DD-PBE0, HISS, with the search for lower states, in our DFT code, 2 runs (162 atoms): 574 to 629 s each on 16 vCPUs (AMD EPYC).", "HSE06 relaxation and single point, in our DFT code, 3 runs (162 atoms): 21 to 59 s each on one H100.", "r²SCAN force constants by finite differences, in our DFT code, 3 runs (162 atoms): 170 to 593 s each on 8 vCPUs (AMD EPYC, Intel Xeon).", "single points in HSE06, DD-PBE0, HISS, with the search for lower states, in our DFT code, 2 runs (162 atoms): 59 to 93 s each on one H100.", "the molecule O₂ in each method, in our DFT code (2 atoms): 46 s on one H200.", "the molecule H₂ in each method, in our DFT code (2 atoms): 46 s on one H200.", "HSE06 relaxation and single point, in our DFT code (162 atoms): 355 s on 16 vCPUs (AMD EPYC).", "single points in r²SCAN, HSE06, DD-PBE0, HISS, with the search for lower states, in our DFT code (162 atoms): 3,157 s on 32 vCPUs (Intel Xeon).", "single points in HSE06, with the search for lower states, in our DFT code (162 atoms): 38 s on one H100."]}